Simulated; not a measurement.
{"formula": "Sr2OTe", "space_group": "P4/nmm", "property": "lattice thermal conductivity", "of": {"temperature_K": 600}, "method": {"name": "the phonons' Boltzmann equation with three-phonon, four-phonon and isotope scattering, and wave-like tunnelling between branches, on forces from r²SCAN+rVV10", "program": "The DFT code, phono3py 4.13 and FourPhonon 1.3, with our own scripts for the force constants", "known_error": "In our test of r²SCAN near 300 K on 7 crystals with such strongly damped phonons, it was typically a factor of 1.4 from the measured value, and mostly too low."}, "notes": ["The crystal is taken as perfectly ordered, and any mixing of its elements on one kind of site, as in a solid solution, would usually lower the conductivity, and greatly if their masses differ widely.", "The conductivity is a mean over directions, for the perfect lattice as it is at 0 K, whether or not that survives to this temperature.", "The force constants were fitted to the forces in 90 randomly displaced supercells, with Born charges found by perturbation theory with r²SCAN.", "The strongest bonds set the cubic forces' share, which says little of a loosely held atom.", "The carriers' medians are weighted by the heat that each mode carries, and that of the free path needn't be the product of the other two. These medians follow whichever modes still carry the heat, so more scattering can raise them.", "Branches are counted from the lowest at each wavevector.", "The phonons' mesh has 1,183 wavevectors, and a listed mode's share of the heat is that of all its equivalent wavevectors together. The modes nearest Γ also stand for the longer waves that the mesh misses, so their shares, and those of the lowest frequencies, depend on the mesh. The four-phonon rates are sampled at random, so the lifetime and share of a mode that is scattered mostly that way can be far off.", "Tunnelling between branches is in the conductivity, and is left out of the shares of the heat and of the medians.", "An element's sites are numbered in the order in which the structure lists them.", "Wavevectors q are in the reciprocal axes of the conventional cell.", "The values leave out spin–orbit coupling.", "The remaining notes are on the crystal's structure and ground state.", "The gap in r²SCAN+rVV10 is typically 20 to 30% too narrow, by our tests.", "With spin–orbit coupling a gap in r²SCAN+rVV10 is usually too narrow, so it needn't be nearer the real one than the gap without."], "caution": "Some of these results are doubtful; see the notes after them.", "structure": {"origin_choice": 2, "cell": {"a": 4.76, "c": 9.461}, "sites": [["Sr", "2a", 0.75, 0.25, 0], ["Sr", "2c", 0.25, 0.25, 0.3312], ["O", "2c", 0.25, 0.25, 0.0826], ["Te", "2c", 0.25, 0.25, 0.6928]], "relaxed_in": "r²SCAN+rVV10", "starting_structure": "a calculated one, made by putting other elements into a structure from the Materials Project or the Crystallography Open Database and relaxing it with the learned potential PET-OMat"}, "values": {"conductivity_W_per_m_K": 2.2, "conductivity_by_axis_W_per_m_K": {"a": 2.5, "b": 2.5, "c": 1.6}, "isotopically_pure_conductivity_W_per_m_K": 2.2, "conductivity_in_100_nm_grains_W_per_m_K": 1.9, "conductivity_by_axis_within_one_100_nm_grain_W_per_m_K": {"a": 2.2, "b": 2.2, "c": 1.3}, "frequency_below_which_heat_is_carried_in_100_nm_grains_cm-1": {"50%": 64, "90%": 168}, "percent_of_heat_by_the_lowest_three_branches_in_100_nm_grains": 48, "lattice_thermal_diffusivity_mm2_per_s": 1.4, "isochoric_heat_capacity_MJ_per_m3_K": 1.52, "heat_carriers": {"median_free_path_nm": 7.5, "median_speed_km_per_s": 1.9, "median_lifetime_ps": 3.7, "percent_of_heat_capacity_that_carries_half_the_heat": 4.7}, "frequency_below_which_heat_is_carried_cm-1": {"50%": 57, "90%": 157}, "percent_of_heat_by_frequency_cm-1": {"0 to 50": 41, "50 to 100": 35, "100 to 150": 12, "150 to 200": 5, "200 to 250": 1, "250 to 300": 0, "300 to 350": 2, "over 350": 3}, "percent_of_heat_by_branch": {"1": 20, "2": 18, "3": 16, "4": 8, "5": 6, "6": 3, "7 to 24": 29}, "modes_that_carry_the_most_heat": [{"branch": 1, "at": "q = (1/13, 0, 0)", "equivalent_wavevectors": 4, "frequency_cm-1": 10, "speed_km_per_s": 1.9, "lifetime_ps": 120, "percent_of_heat": 2.7}, {"branch": 3, "at": "q = (1/13, 0, 1/7)", "equivalent_wavevectors": 8, "frequency_cm-1": 27, "speed_km_per_s": 3.6, "lifetime_ps": 16, "percent_of_heat": 2.2}, {"branch": 1, "at": "q = (0, 0, 1/7)", "equivalent_wavevectors": 2, "frequency_cm-1": 9, "speed_km_per_s": 1.8, "lifetime_ps": 180, "percent_of_heat": 1.7}, {"branch": 2, "at": "q = (0, 0, 1/7)", "equivalent_wavevectors": 2, "frequency_cm-1": 9, "speed_km_per_s": 1.8, "lifetime_ps": 180, "percent_of_heat": 1.7}, {"branch": 3, "at": "q = (1/13, 1/13, 1/7)", "equivalent_wavevectors": 8, "frequency_cm-1": 39, "speed_km_per_s": 4.3, "lifetime_ps": 8.8, "percent_of_heat": 1.5}, {"branch": 3, "at": "q = (1/13, 0, 0)", "equivalent_wavevectors": 4, "frequency_cm-1": 21, "speed_km_per_s": 3.7, "lifetime_ps": 16, "percent_of_heat": 1.4}, {"branch": 2, "at": "q = (2/13, 1/13, 1/7)", "equivalent_wavevectors": 16, "frequency_cm-1": 30, "speed_km_per_s": 2.8, "lifetime_ps": 7.8, "percent_of_heat": 1.0}, {"branch": 2, "at": "q = (1/13, 0, 1/7)", "equivalent_wavevectors": 8, "frequency_cm-1": 20, "speed_km_per_s": 2.9, "lifetime_ps": 11, "percent_of_heat": 1.0}], "heat_capacity_weighted_anharmonic_linewidth_percent_of_frequency": 4.8, "cubic_forces_at_classical_thermal_displacements_percent_of_harmonic": 26, "four_phonon_percent_of_heat_carrying_phonons_scattering": 22, "tunnelling_percent_of_conductivity": 9}, "ground_state": {"method": "r²SCAN+rVV10", "program": "dft", "energy_above_hull_meV_per_atom": 1, "magnetic_order": "none"}, "notes_on_the_results": {"notes": ["The conductivity would be 31% higher without four-phonon scattering, and 1% lower in the relaxation-time approximation.", "Our own correction for the longest sound waves, which phono3py's mesh samples poorly, gives 6% of the conductivity.", "The grains' walls are taken to scatter every phonon. The conductivity in grains includes 0.20 W/(m K) of tunnelling, which was calculated again with the walls' scattering added to the modes' widths. The values by axis within one grain include tunnelling.", "Tunnelling isn't calculated again for the mean values without four-phonon scattering and with one isotope of each element, but is held at 0.20 W/(m K).", "By the fitted force constants, the lowest optical mode at Γ is 50 cm⁻¹, moving the atoms mostly perpendicular to c, with 64% of its kinetic energy on Te and 35% on Sr (34% on Sr2); and the lowest mode of the waves that double the cell, at Z, is 29 cm⁻¹, moving the atoms mostly perpendicular to c, with 60% of its kinetic energy on Sr (37% on Sr1 and 23% on Sr2) and 34% on Te. Under 40 cm⁻¹ the fit can be off by tens of cm⁻¹, and can hide a weak instability. A mode can be low because its atoms are heavy, so these shares needn't show which atom is held most loosely.", "At 600 K its phonons are strongly damped. Heat then also shifts their frequencies, which is left out, and can change the value by a third or more.", "A separate calculation of its harmonic spectrum, by frozen waves, found no imaginary mode at its own wavevectors."]}, "run_times": {"this_property": ["Drawing of randomly displaced supercells: 1 s on 4 vCPUs (Intel Xeon).", "r²SCAN+rVV10 single point, 38 runs: from 11 s (24 atoms, 2×2×2 k-mesh) to 20 s (32 atoms, 6 k-points) on 4 vCPUs (AMD EPYC), summing to 10 min.", "r²SCAN+rVV10 single point, 56 runs: from 7 s (32 atoms, 2×2×2 k-mesh) to 14 s (40 atoms, 2×2×2 k-mesh) on 16 vCPUs (AMD EPYC), summing to 9.7 min.", "r²SCAN DFPT permittivity and Born charges with their ground state (8 atoms, 64 k-points, further k-points of its own for the field's response): 31 s on 4 vCPUs (Intel Xeon 6975P-C).", "phono3py and FourPhonon, phonon Boltzmann transport with three-phonon scattering and randomly sampled four-phonon processes, after a fit of force constants to given forces (8 atoms, 1,183 three-phonon q-points): 1.9 min on 16 vCPUs (AMD EPYC).", "Together these used 3.8 vCPU-hours."]}}